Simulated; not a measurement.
{"material": "TaRhTe4", "space_group": "Pmn2_1 (31)", "method": "Plane-wave PAW DFT in our DFT code, on a perfect, fully ordered crystal, which may really be disordered, or stable only at another pressure or temperature. The main method, r²SCAN, relaxed it at 0 K within its space group, and searched its primitive cell for a lower electronic or magnetic state. Its Fermi surface is in r²SCAN, PBEsol, LAK (the meta-GGA of Lebeda, Aschebrock and Kümmel), HSE06 and r²SCAN with spin–orbit coupling, all from that structure and any moments, with no further search. Spin–orbit coupling is left out unless it's named. The interpolated bands were cut into sheets at a row of energies, for a thermal mean at 295 K, and Chambers's formula was summed over the electrons' semiclassical orbits on them, without magnetic breakdown. Except in any section on phonons, the scattering isn't calculated. Every state is assumed to have either the same mean free path λ or the same relaxation time, whose size then cancels from the weak-field Hall coefficient. In r²SCAN with spin–orbit coupling the sheets are the program's coarser ones, since the run with the usual ones failed. The Hall tensors for assumed scattering in r²SCAN, PBEsol, LAK, HSE06 and r²SCAN with spin–orbit coupling, at 295 and 0 K, and any bands' parts of them, come instead from further runs, in which our own code summed the weak-field limit of Chambers's formula over the sheets' triangles, with no orbits. Those sheets were cut at the usual accuracy.", "definitions": "The Hall tensor R is that of E = (R B) × J, and is negative for electrons. Its mean is a third of its trace. The Hall density is 1/|eR|, from that mean, and counts the carriers only for a single round pocket. ρλ is the resistivity times an equal path, and its mean is that of the mean conductivity. The Hall mobility is the size of the mean R over the mean resistivity, so in an anisotropic metal it mixes directions. It's left out where the anisotropy is extreme, or puts it above the mobility for every choice of axes. The ballistic conductance is per area of the named plane. x lies along a, y in the plane of a and b, and z at right angles to both.", "tests": "Our tests, as shares of a Hall tensor's largest component (or of 0.5e-10 m³/C, if that is more), for assumed scattering: in the main method, finer meshes and sheets moved about 4,000 metals' tensors at 0 K by a median 0.3%, about one in 100 by over 10%, and the worst by 56%. Our own sum over the triangles stands in for the orbits where the usual sheets failed, where ρλ differs over tenfold between directions, or where the tensors at 0 and 295 K lie very far apart. In PBEsol, VASP with BoltzTraP2 repeated 131 cells of up to 8 atoms within a median 2.5% for equal paths and 5% for equal times, though a tenth were over about 20% off, and the worst 73%. The finer settings moved the mean transverse magnetoresistance at 100 T nm by a median 0.3% of itself and up to 20%, where it's over 0.001%. HSE06's k-mesh is twice as coarse as the others', and neither it nor the phonons' meshes were tested.", "lab_check": "Our Hall coefficients missed their lab check, which was fixed beforehand for equal paths. In 15 nonmagnetic compounds at room temperature, two of them silicides and none an aluminide, the main method's differed from the measured ones by a median 59%, with one sign wrong, and 5 of 14 elements' signs were wrong too. For equal times the compounds' differed by 57%, with no sign wrong. With the phonons' own scattering they differed by 39%, with no sign wrong, in the 14 that gave a value. Most of the measurements are of films or were read off figures, and three doubtful ones were left out. Other studies of three of our worst misses, which we looked for only afterwards, differ from those used by up to tenfold and lie nearer to ours, so these figures may overstate our errors up to twofold.", "series": ["Crystals in Pmn2_1 with 2+2 Ta, 2+2+2+2+2+2+2+2 Te and 2+2 X in the primitive cell: Hall coefficients"], "doubts": ["Dispersion may matter to its structure, and was left out, so any weakly bound layers or chains may lie too far apart.", "Some of these results are doubtful; see the notes after them."], "with_the_phonons'_scattering": "Its phonons weren't calculated, so its stability is unchecked too.", "Hall_coefficient_at_295_K_for_assumed_scattering_1e-10_m3_C": {"r²SCAN": {"equal_mean_free_paths": {"field along a": 263.0, "field along b": 136.0, "field along c": -109.0, "mean": 96.5}, "equal_relaxation_times": {"field along a": 332.0, "field along b": 141.0, "field along c": -47.2, "mean": 142.0}}, "PBEsol": {"equal_mean_free_paths": {"field along a": 92.5, "field along b": 108.0, "field along c": -108.0, "mean": 31.1}, "equal_relaxation_times": {"field along a": 151.0, "field along b": 121.0, "field along c": -44.1, "mean": 76.1}}, "LAK": {"equal_mean_free_paths": {"field along a": 385.0, "field along b": 148.0, "field along c": -122.0, "mean": 137.0}, "equal_relaxation_times": {"field along a": 442.0, "field along b": 164.0, "field along c": -61.0, "mean": 181.0}}, "HSE06": {"equal_mean_free_paths": {"field along a": 591.0, "field along b": 92.5, "field along c": -73.1, "mean": 203.0}, "equal_relaxation_times": {"field along a": 695.0, "field along b": 383.0, "field along c": 42.2, "mean": 373.0}}, "r²SCAN with spin–orbit coupling": {"equal_mean_free_paths": {"field along a": 483.0, "field along b": 198.0, "field along c": -9.53, "mean": 224.0}, "equal_relaxation_times": {"field along a": 550.0, "field along b": 264.0, "field along c": 86.9, "mean": 300.0}}}, "its_mean_for_equal_paths": {"sign": "All 5 methods with a value have it positive, though they share that assumption.", "range_across_methods_1e-10_m3_C": 193.0, "as_percent_of_their_mean_size": 140.0}, "from_that_mean": {"r²SCAN": {"sign": "as of holes", "Hall_density_1e22_per_cm3": 0.0647, "Hall_density_per_atom": 0.0181, "Hall_mobility_for_each_nm_of_path_cm2_V_s": 5.03}, "PBEsol": {"sign": "as of holes", "Hall_density_1e22_per_cm3": 0.201, "Hall_density_per_atom": 0.0562, "Hall_mobility_for_each_nm_of_path_cm2_V_s": 2.13}, "LAK": {"sign": "as of holes", "Hall_density_1e22_per_cm3": 0.0457, "Hall_density_per_atom": 0.0128, "Hall_mobility_for_each_nm_of_path_cm2_V_s": 6.18}, "HSE06": {"sign": "as of holes", "Hall_density_1e22_per_cm3": 0.0307, "Hall_density_per_atom": 0.00858, "Hall_mobility_for_each_nm_of_path_cm2_V_s": 6.28}, "r²SCAN with spin–orbit coupling": {"sign": "as of holes", "Hall_density_1e22_per_cm3": 0.0279, "Hall_density_per_atom": 0.0078, "Hall_mobility_for_each_nm_of_path_cm2_V_s": 8.07}}, "by_band_in_r²SCAN_for_equal_paths": {"about": "The bands near the Fermi level, upwards in energy, but for those with next to no part. Two that a screw axis sticks together on a face of the zone count as one.", "bands": [{"percent_of_the_conductivity": 0.0, "part_of_the_mean_Hall_coefficient_1e-10_m3_C": 0.122}, {"percent_of_the_conductivity": 49.8, "part_of_the_mean_Hall_coefficient_1e-10_m3_C": 238.0}, {"percent_of_the_conductivity": 50.1, "part_of_the_mean_Hall_coefficient_1e-10_m3_C": -142.0}, {"percent_of_the_conductivity": 0.1, "part_of_the_mean_Hall_coefficient_1e-10_m3_C": -0.154}]}, "magnetoresistance": {"about": "The rise of the resistivity in a field, in % and to no finer than 0.001, for equal paths. It depends only on the field times the path. A mean is over fields and currents along x, y and z. These values have no lab check.", "transverse_mean": {"r²SCAN": {"100 T nm": 4.5, "1000 T nm": 180.0}, "PBEsol": {"100 T nm": 3.5, "1000 T nm": 130.0}, "LAK": {"100 T nm": 5.0, "1000 T nm": 190.0}, "HSE06": {"100 T nm": 7.0, "1000 T nm": 210.0}, "r²SCAN with spin–orbit coupling": {"100 T nm": 5.2, "1000 T nm": 160.0}}, "longitudinal_mean": {"r²SCAN": {"100 T nm": 0.99, "1000 T nm": 7.0}, "PBEsol": {"100 T nm": 0.72, "1000 T nm": 7.2}, "LAK": {"100 T nm": 1.2, "1000 T nm": 7.3}, "HSE06": {"100 T nm": 2.6, "1000 T nm": 12.0}, "r²SCAN with spin–orbit coupling": {"100 T nm": 1.2, "1000 T nm": 8.0}}, "in_r²SCAN_at_100_T_nm": {"field along x": {"current along x": 0.15, "current along y": 0.99, "current along z": 1.6}, "field along y": {"current along x": 4.1, "current along y": 1.8, "current along z": 6.6}, "field along z": {"current along x": 5.6, "current along y": 8.1, "current along z": 1.0}}}, "Fermi_surface": {"r²SCAN": {"rho_lambda_1e-16_ohm_m2": {"along a": 90.6, "along b": 511.0, "along c": 378.0, "mean": 192.0}, "mean_speed_1e5_m_s": 2.7, "ballistic_conductance_1e15_S_m2": {"(001)": 0.0225, "(100)": 0.0619, "(010)": 0.0199, "(110)": 0.0596, "(101)": 0.0605, "(011)": 0.022, "(111)": 0.0584}}, "PBEsol": {"rho_lambda_1e-16_ohm_m2": {"along a": 77.1, "along b": 285.0, "along c": 243.0, "mean": 146.0}, "mean_speed_1e5_m_s": 2.67, "ballistic_conductance_1e15_S_m2": {"(001)": 0.0328, "(100)": 0.0757, "(010)": 0.032, "(110)": 0.0731, "(101)": 0.0743, "(011)": 0.0349, "(111)": 0.072}}, "LAK": {"rho_lambda_1e-16_ohm_m2": {"along a": 100.0, "along b": 640.0, "along c": 489.0, "mean": 221.0}, "mean_speed_1e5_m_s": 2.74, "ballistic_conductance_1e15_S_m2": {"(001)": 0.0183, "(100)": 0.0551, "(010)": 0.0163, "(110)": 0.0531, "(101)": 0.0537, "(011)": 0.0177, "(111)": 0.0519}}, "HSE06": {"rho_lambda_1e-16_ohm_m2": {"along a": 128.0, "along b": 1290.0, "along c": 1460.0, "mean": 324.0}, "mean_speed_1e5_m_s": 3.21, "ballistic_conductance_1e15_S_m2": {"(001)": 0.00882, "(100)": 0.0415, "(010)": 0.00888, "(110)": 0.0399, "(101)": 0.0401, "(011)": 0.0087, "(111)": 0.0387}}, "r²SCAN with spin–orbit coupling": {"rho_lambda_1e-16_ohm_m2": {"along a": 128.0, "along b": 932.0, "along c": 520.0, "mean": 277.0}, "mean_speed_1e5_m_s": 2.05, "ballistic_conductance_1e15_S_m2": {"(001)": 0.0165, "(100)": 0.0437, "(010)": 0.0121, "(110)": 0.0421, "(101)": 0.0426, "(011)": 0.0148, "(111)": 0.0411}}}, "at_0_K": {"Hall_coefficient_1e-10_m3_C": {"r²SCAN": {"equal_mean_free_paths": {"field along a": 415.0, "field along b": 207.0, "field along c": -291.0, "mean": 110.0}, "equal_relaxation_times": {"field along a": 503.0, "field along b": 213.0, "field along c": -198.0, "mean": 172.0}}, "PBEsol": {"equal_mean_free_paths": {"field along a": 116.0, "field along b": 119.0, "field along c": -192.0, "mean": 14.2}, "equal_relaxation_times": {"field along a": 195.0, "field along b": 139.0, "field along c": -94.0, "mean": 80.2}}, "LAK": {"equal_mean_free_paths": {"field along a": 742.0, "field along b": 252.0, "field along c": -318.0, "mean": 225.0}, "equal_relaxation_times": {"field along a": 722.0, "field along b": 275.0, "field along c": -277.0, "mean": 240.0}}, "HSE06": {"equal_mean_free_paths": {"field along a": 952.0, "field along b": -337.0, "field along c": -256.0, "mean": 120.0}, "equal_relaxation_times": {"field along a": 1100.0, "field along b": 660.0, "field along c": -112.0, "mean": 551.0}}, "r²SCAN with spin–orbit coupling": {"equal_mean_free_paths": {"field along a": 1070.0, "field along b": 85.6, "field along c": -391.0, "mean": 254.0}, "equal_relaxation_times": {"field along a": 1570.0, "field along b": 604.0, "field along c": 78.8, "mean": 750.0}}}, "largest_change_of_a_component_with_finer_meshes_and_sheets_in_r²SCAN": {"equal_mean_free_paths": {"1e-10_m3_C": 3.6, "percent_of_the_largest_component": 0.9}, "equal_relaxation_times": {"1e-10_m3_C": 3.3, "percent_of_the_largest_component": 0.7}}}, "copper_calculated_likewise": {"Hall_coefficient_at_295_K_1e-10_m3_C": {"with_the_phonons'_scattering": {"r²SCAN": -0.399, "PBEsol": -0.389, "RPBE": -0.477}, "equal_mean_free_paths": {"r²SCAN": -0.357, "PBEsol": -0.358, "LAK": -0.35, "HSE06": -0.375}, "equal_relaxation_times": {"r²SCAN": -0.452, "PBEsol": -0.453, "LAK": -0.444, "HSE06": -0.472}}, "transverse_magnetoresistance_at_100_T_nm_percent": {"r²SCAN": 0.027, "PBEsol": 0.027, "LAK": 0.027, "HSE06": 0.028}}, "structure_in_r²SCAN": {"conventional_cell": {"lengths_A": [3.8005, 12.7423, 13.8593], "angles_deg": [90.0, 90.0, 90.0]}, "primitive_vectors_A": [[3.8005, 0.0, 0.0], [0.0, 12.7423, 0.0], [0.0, 0.0, 13.8593]], "fractional_sites": [["Rh", 0.0, 0.0328, 0.9998], ["Rh", 0.5, 0.9672, 0.4998], ["Rh", 0.0, 0.2514, 0.4936], ["Rh", 0.5, 0.7486, 0.9936], ["Ta", 0.0, 0.5519, 0.003], ["Ta", 0.5, 0.4481, 0.503], ["Ta", 0.0, 0.7685, 0.4921], ["Ta", 0.5, 0.2315, 0.9921], ["Te", 0.0, 0.066, 0.4026], ["Te", 0.5, 0.934, 0.9026], ["Te", 0.0, 0.1755, 0.8564], ["Te", 0.5, 0.8245, 0.3564], ["Te", 0.0, 0.3491, 0.1019], ["Te", 0.5, 0.6509, 0.6019], ["Te", 0.0, 0.3929, 0.6388], ["Te", 0.5, 0.6071, 0.1388], ["Te", 0.0, 0.5661, 0.3945], ["Te", 0.5, 0.4339, 0.8945], ["Te", 0.0, 0.6925, 0.8626], ["Te", 0.5, 0.3075, 0.3626], ["Te", 0.0, 0.8474, 0.0905], ["Te", 0.5, 0.1526, 0.5905], ["Te", 0.0, 0.9112, 0.6309], ["Te", 0.5, 0.0888, 0.1309]]}, "notes_on_the_results": {"doubts": ["In r²SCAN, LAK, HSE06 and r²SCAN with spin–orbit coupling its Fermi surface is small, so a slight shift of its bands or slight doping could change these values greatly.", "In HSE06 the program found a gap on its coarse mesh, and warned that it may be false.", "In r²SCAN its ρλ differs 5.6-fold between directions, so a polycrystal's Hall coefficient can lie far from this mean."]}, "run_times": ["r²SCAN relaxation of the crystal, with a search for lower electronic states, in our DFT code (24 atoms): 1,505 s on 32 vCPUs (Intel Xeon).", "r²SCAN Fermi sheets at 295 K, with their orbits in a magnetic field, in our DFT code (24 atoms): 697 s on 16 vCPUs (Intel Xeon).", "r²SCAN Fermi sheets at 0 K, with their orbits in a magnetic field, in our DFT code, 2 runs (24 atoms): 167 to 646 s each on 16 vCPUs (Intel Xeon).", "PBEsol Fermi sheets at 295 K, with their orbits in a magnetic field, in our DFT code (24 atoms): 120 s on 16 vCPUs (AMD EPYC).", "PBEsol Fermi sheets at 0 K, with their orbits in a magnetic field, in our DFT code (24 atoms): 185 s on 16 vCPUs (Intel Xeon).", "LAK Fermi sheets at 295 K, with their orbits in a magnetic field, in our DFT code (24 atoms): 247 s on 16 vCPUs (AMD EPYC).", "LAK Fermi sheets at 0 K, with their orbits in a magnetic field, in our DFT code (24 atoms): 215 s on 16 vCPUs (Intel Xeon).", "HSE06 Fermi sheets at 295 K, with their orbits in a magnetic field, in our DFT code (24 atoms): 857 s on 16 vCPUs (AMD EPYC).", "HSE06 Fermi sheets at 0 K, with their orbits in a magnetic field, in our DFT code (24 atoms): 765 s on 16 vCPUs (AMD EPYC).", "r²SCAN with spin–orbit coupling Fermi sheets at 295 K, with their orbits in a magnetic field, in our DFT code, in which at least one calculation stopped for want of memory: 836 s on 16 vCPUs (AMD EPYC).", "r²SCAN with spin–orbit coupling Fermi sheets at 295 K, with their orbits in a magnetic field, in our DFT code (24 atoms): 426 s on 16 vCPUs (Intel Xeon).", "r²SCAN with spin–orbit coupling Fermi sheets at 0 K, with their orbits in a magnetic field, in our DFT code (24 atoms): 727 s on 16 vCPUs (Intel Xeon).", "r²SCAN Fermi sheets at 295 K, for the sum over their triangles, in our DFT code (24 atoms): 768 s on 16 vCPUs (Intel Xeon).", "PBEsol Fermi sheets at 295 K, for the sum over their triangles, in our DFT code (24 atoms): 238 s on 16 vCPUs (AMD EPYC).", "LAK Fermi sheets at 295 K, for the sum over their triangles, in our DFT code (24 atoms): 842 s on 16 vCPUs (Intel Xeon).", "HSE06 Fermi sheets at 295 K, for the sum over their triangles, in our DFT code (24 atoms): 1,752 s on 16 vCPUs (AMD EPYC).", "r²SCAN with spin–orbit coupling Fermi sheets at 295 K, for the sum over their triangles, in our DFT code, in which at least one calculation stopped for want of memory: 265 s on 16 vCPUs (Intel Xeon).", "r²SCAN with spin–orbit coupling Fermi sheets at 295 K, for the sum over their triangles, in our DFT code, in which at least one calculation stopped for want of memory (24 atoms): 1,498 s on 32 vCPUs (Intel Xeon).", "r²SCAN with spin–orbit coupling Fermi sheets at 295 K, for the sum over their triangles, in our DFT code (24 atoms): 4,447 s on 32 vCPUs (Intel Xeon).", "r²SCAN Fermi sheets at 0 K, for the sum over their triangles, in our DFT code (24 atoms): 206 s on 16 vCPUs (AMD EPYC)."]}